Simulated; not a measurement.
{"film": "amorphous Ga–Zn oxide (Ga:Zn = 5:1)", "defect": "an oxygen vacancy", "method": "Plane-wave PAW DFT in VASP 6.6.1, with the potentials In_d, Ga_d_GW, Zn, O and H, at 450 eV, in a periodic amorphous cell of about 72 metal atoms, made self-consistent at the one k-point (¼, ¼, ¼). Each run begins with a rough one in PBEsol, which in a charged cell gives a BRMIX warning, as it starts from neutral atoms. Every run is a single point at a structure that r²SCAN relaxed in our DFT code, in a cell that a learned potential had quenched. A defect's structure is a minimum from a search about one site. It needn't be the lowest there, nor its charge the stable one. The cell has one defect for about 100 O, and a uniform background cancels any charge. Its O are matched to the perfect film's by the least movement, which also names any vacant site, and a distance from the defect is from the nearest of that site and its H. r²SCAN and LAK are meta-GGAs, and HSE06 is a screened hybrid. A shift is a core electron's binding energy, as XPS sees it, less its element's mean in the perfect cell. An initial-state shift has no hole, and is that of the depth of r²SCAN's 1s level, for the metals too. A shift with the hole comes from the cost in total energy of taking an electron from one atom's O 1s, In 3d, Ga 2p or Zn 2p shell and out of the cell, while the valence electrons relax, without spin, and the atoms and the other core electrons are held. That cost less the 1s level's depth is set against its mean over eight O, or two atoms of that metal, drawn at random from the perfect cell, and the difference is added to the initial-state shift. A defect's cell is aligned with the perfect one on the levels of the half of the atoms that lie furthest from the defect. The atoms described are any hydroxyl's O, the nearest metal to any H on metal and, where electrons are trapped, the nearby metal or pair of metals whose spheres gain most s electrons in r²SCAN. Beside an H, those must also match the metals that hold the electrons in our DFT code. If that leaves no O or no metal, the most changed one is added, which is that within 4 Å whose 1s level the defect moves most, up or down. In, Ga and Zn count as bonded to O within 2.65, 2.35 and 2.5 Å, and to H within 2.45, 2.2 and 2.25, and H to O within 1.3.", "film's_making": "The film is modelled by 8 cubic, periodic and stoichiometric cells of 174 atoms, with no surface and no hydrogen of their own. A learned potential cooled each from a melt, at 10 K/ps from 1,900 to 700 K, at no pressure. r²SCAN relaxed the cells to zero pressure, though a cube keeps a shear stress of about 1 GPa, and aged them: it put a vacancy (neutral, and +2) or a proton at each O, or a hydride beside each metal atom, relaxed, undid that and relaxed again, and kept any form that was over 0.04 eV lower with no O–O or metal–metal bond. A wider search can still find lower ones. A sputtered or ALD film isn't made so, and its structure may differ.", "known_errors": "An initial-state shift can have the wrong sign beside a defect: in our first 450 or so defects, r²SCAN's hole added 0.4 to 1.0 eV at a hydroxyl, and took 0.3 to 1.0 eV from a metal with trapped electrons, 0.2 ± 0.1 from a hydride's metal and 0.1 ± 0.2 from an O beside a vacancy. Beside a charged defect that was alone, with no free carriers, the shifts would be roughly 0.2 eV higher for each positive charge and lower for each negative one, which can be 100% of them, and that isn't added. The few drawn atoms leave the zero of the shifts with a hole unsure by about 0.04 eV, or 8% of a shift of 0.5 eV. In five defects' cells, a cutoff of 600 eV or four k-points moved r²SCAN's shifts by at most 0.01 eV, or 2% of their mean size. Between gases, such shifts were within about 5% of those of PySCF with all electrons, though each metal had only two or three gases. No larger cell was tried, and no second code has repeated a film.", "lab_check": "Against hydroxyls' measured O 1s shifts in eight crystalline hydroxides and oxyhydroxides, r²SCAN's were 14% (0.16 eV) off on average, mostly too small, which passes our bar of 25%. LAK's and HSE06's were 12% off. In amorphous InGaZnO₄, ZnGa₂O₄ and ZnAl₂O₄, seven separations of O 1s from a metal's line, less the same in that metal's own oxide, were 92% (0.23 eV) off in r²SCAN, which misses that bar, though the sources themselves scatter by 0.1 to 0.3 eV. The shifts of metal–metal bonds in GaSe and InSe had the right sign and were 33% too small, but are too few for a test. No shift at a vacancy or a hydride was checked.", "series": "XPS shifts: oxygen vacancies in amorphous Ga–Zn oxide (Ga:Zn = 5:1)", "cell": {"name": "cell 8, site 133", "atoms_with_no_defect": "Ga60 Zn12 O102", "side_Å": 12.8, "film's_density_g/cm³": 5.2}, "charge": "+2", "metals_about_the_vacant_site_in_the_perfect_film": "Ga3", "atoms_within_4_Å_of_the_defect_or_described_below,_by_their_numbers_in_this_cell,_xyz_in_Å": "the vacant site: 0.00 0.00 0.00; O 170: -0.11 1.26 -0.71; Ga 43: -0.15 1.34 1.14; Ga 51: -0.69 -0.08 -1.87; O 90: 1.53 0.45 1.60; Ga 14: 1.98 -1.12 0.67; O 119: 0.50 -2.23 0.96; O 172: -1.29 0.04 2.14; O 78: -0.82 -1.91 -1.85; O 167: 0.78 0.37 -2.88; O 114: 2.39 -1.49 -1.09; Ga 48: 1.19 2.16 -1.96; Ga 53: -0.16 -3.16 -0.51; O 132: -2.43 0.56 -2.17; O 93: -1.74 2.41 1.47; O 152: 2.78 1.38 -1.31; O 91: 0.82 2.89 1.65; Ga 36: 2.60 -0.18 -2.41; O 171: -3.44 -1.19 0.44; Ga 2: -3.09 -0.30 1.99; Ga 28: -0.61 -0.49 3.80", "about_this_form": ["A wider search in r²SCAN has since found a lower form at this site and charge."], "atoms": [{"line": "O 1s of atom 170", "is": "the most changed O within 4 Å", "neighbours_(and_how_many_O_each_metal_has)": "Ga at 1.85 Å (5 O), Ga at 1.87 Å (4 O), Ga at 2.02 Å (5 O)", "from_the_defect_Å": 1.45, "in_the_perfect_film": "Ga at 1.83 Å (5 O), Ga at 1.84 Å (4 O), Zn at 2.01 Å (5 O)", "moved_from_there_Å": 1.26, "initial-state_shift_in_r²SCAN_eV": 0.23, "of_which_the_change_from_the_perfect_film_eV": 0.55, "shift_with_the_hole_eV": {"r²SCAN": 0.2, "LAK": 0.24, "HSE06": 0.22}}, {"line": "Ga 2p of atom 51", "is": "the most changed metal within 4 Å", "neighbours": "O at 1.84, 1.84, 1.87 and 1.87 Å; nearest metal Ga at 2.92 Å", "from_the_defect_Å": 2.0, "in_the_perfect_film": "O at 1.83, 1.85, 1.86 and 1.89 Å; nearest metal Ga at 3.03 Å", "moved_from_there_Å": 0.22, "initial-state_shift_in_r²SCAN_eV": 0.45, "of_which_the_change_from_the_perfect_film_eV": 0.25, "shift_with_the_hole_eV": {"r²SCAN": 0.43, "LAK": 0.48, "HSE06": 0.48}}], "other_atoms_within_4_Å": {"columns": "the atom (and its neighbours), its distance from the defect in Å, its initial-state shift in r²SCAN, and the change in that from the perfect film, in eV", "rows": ["Ga 43 (5 O, was 4 O) 1.77 -0.07 0.00", "O 90 (Ga3) 2.26 -0.05 0.32", "Ga 14 (4 O) 2.38 0.21 0.10", "O 119 (Ga3) 2.48 0.17 -0.02", "O 172 (Ga3) 2.50 0.19 0.40", "O 78 (Ga3) 2.79 0.56 0.17", "O 167 (Ga4) 3.01 0.06 0.20", "O 114 (Ga3) 3.02 0.07 0.12", "Ga 48 (5 O) 3.15 0.32 0.24", "Ga 53 (5 O) 3.20 0.25 -0.12", "O 132 (Ga3) 3.30 0.73 -0.08", "O 93 (Ga3) 3.31 -0.12 -0.09", "O 152 (Ga3) 3.37 0.01 -0.11", "O 91 (Ga3) 3.43 -0.37 -0.35", "Ga 36 (5 O) 3.55 0.11 0.01", "O 171 (Ga3) 3.67 0.47 -0.11", "Ga 2 (4 O) 3.69 0.31 0.14", "Ga 28 (5 O) 3.88 -0.07 0.12"]}, "initial-state_shifts_in_r²SCAN_of_the_cell's_101_O": {"mean_change_from_the_perfect_film_of_the_12_within_4_Å_eV": 0.08, "greatest_eV": {"here": 1.03, "at_the_same_sites_in_the_perfect_film": 0.89}, "number_over_+0.8_eV": {"here": 3, "at_the_same_sites_in_the_perfect_film": 2}}, "rough_addition_to_the_shifts_beside_the_defect_if_it_were_alone,_with_no_background_or_free_carriers,_as_a_point_charge_in_the_film's_calculated_static_permittivity_eV": 0.48, "mean_seconds_for_one_hole_on_16_vCPUs,_with_the_last_two_starting_from_r²SCAN's_orbitals": {"the start in PBEsol": 341, "r²SCAN": 377, "LAK": 390, "HSE06": 2812}, "run_times": ["r²SCAN ground state, with core levels and field gradients, in VASP, 2 runs (173 to 174 atoms): 602 to 838 s each on 16 vCPUs (AMD EPYC, Intel Xeon).", "single points with a core hole in r²SCAN, then LAK, then HSE06, in VASP, 2 runs (173 atoms): 3,736 to 4,107 s each on 16 vCPUs (AMD EPYC).", "LAK ground state, with core levels and field gradients, in VASP (173 atoms): 777 s on 16 vCPUs (AMD EPYC).", "HSE06 ground state, with core levels and field gradients, in VASP (173 atoms): 3,413 s on 16 vCPUs (Intel Xeon)."]}